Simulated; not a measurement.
{"formula": "Y2ScAgC", "space_group": "P4/mmm", "property": "optical response and colour of a metal", "method": {"name": "r²SCAN", "program": "dft", "known_error": "In our tests on 21 metals, its reflectance near 633 nm missed the measured one by 4 percentage points in the median, but by 19 to 28 in copper, TiN and AuAl₂, and in an earlier test by 38 in VN."}, "notes": ["The spectrum is that of independent particles, without local fields or spin–orbit coupling. The free electrons' damping isn't calculated, but taken as 0.1 eV. The transitions between bands are smeared by 0.1 eV, and their lifetimes, which would smooth peaks and dips, are left out.", "A reflectance is a flat surface's at normal incidence, and the colour is that of its mirror reflection in daylight. They and ε are means over polarisations. The film is free-standing and has that mean ε, and the sunlight is AM1.5G. The sphere is far smaller than the wavelength, and a value for a range is a mean over photon energy. The dip is the lowest clear local minimum from 390 to 750 nm, and its place is only rough.", "r²SCAN puts the filled d bands of Ag too high, so any transitions from them begin too low, in a true metal by some tenths of an eV. These are the figures of the magnetic order that is given, and can change much with that order. The plasma energy and colour can be far off if the moments are false.", "The lowest plasmon is taken as the first energy at which ε₁ rises through zero with an ε₂ under 2, or under 5 if that zero is sharp. The strongest peak of energy loss can lie far higher. Over 8 eV ε₁ often grazes zero, so the plasmon can be many eV wide, and another zero could have counted. Its energy hasn't been tested against measurement."], "caution": "The crystal's structure or ground state is in some doubt; see the notes after the results.", "values": {"unscreened_plasma_energy_of_free_electrons_eV": 2.77, "least_unscreened_plasma_energy_over_polarisations_eV": 2.42, "polarisation_of_plasmon_and_onset": "along c", "lowest_plasmon_eV": 12.52, "interband_onset_eV": null, "reflectance_percent": {"450 nm": 42, "550 nm": 40, "633 nm": 39, "650 nm": 40}, "permittivity_at_633_nm": {"ε1": 3.0, "ε2": 11}, "dip_in_reflectance": {"wavelength_nm": 600, "reflectance_percent": 37}, "interband_ε2": {"0.5 eV": 31, "0.75 eV": 16, "1 eV": 14, "1.25 eV": 15, "1.5 eV": 15, "2 eV": 10, "3 eV": 11, "5 eV": 6.0}, "colour_CIELAB": {"L*": 70, "a*": -3, "b*": -3, "C*": 4}, "sunlight_absorbed_by_an_opaque_piece_percent": 54, "daylight_through_a_10_nm_film_percent": 35, "width_of_hyperbolic_range_eV": 0.0, "absorption_of_a_small_sphere_in_water_um2_per_um3": {"400 to 700 nm": 18, "700 to 1350 nm": 7.9}, "mean_interband_ε2_from_800_to_2500_nm": 16}, "structure": {"cell": {"a": 4.948, "c": 4.434}, "sites": [["Y", "2e", 0, 0.5, 0.5], ["Sc", "1a", 0, 0, 0], ["Ag", "1c", 0.5, 0.5, 0], ["C", "1b", 0, 0, 0.5]], "relaxed_in": "r²SCAN", "starting_structure": "a calculated one from the Alexandria database"}, "ground_state": {"method": "r²SCAN", "program": "dft", "energy_above_hull_meV_per_atom": 62, "magnetic_order": "ferromagnetic", "kind_of_order_is_decided_in_this_method": false}, "notes_on_the_results": {"notes": ["The free electrons' plasma energy is 2.77 eV (2.4 across c and 3.4 along c). The plasmon is given for light polarised along c, where the crystal conducts best. That polarisation's ε₁ first rises through zero at 1.34 eV, but with an ε₂ of 13 that is too damped to count as a plasmon. The lowest zero that is sharp, or has little loss, is the plasmon at 12.52 eV.", "Up to 8 eV, the mean ε₂ of the transitions between bands has local peaks of 14 at 2.4 eV and 6.7 at 4.8 eV. For light polarised along c, the ε₂ of the transitions between bands is already over 1 at 0.3 eV, the lowest energy that is looked at, so no onset is given. A clear window, in which it stays under 1 just above the plasmon, is looked for only where the plasmon lies under 5 eV.", "At 633 nm, depending on the polarisation, it reflects 41% across c and 35% along c, a contrast of 6 points.", "Between 0.5 and 5 eV, a small sphere of it in water absorbs with its most prominent peak at 3.88 eV, where its cross-section for each volume is 60 μm² per μm³ and ε is −0.58 + 5.1i. The sphere's plasmon needs ε₁ near −3.5 and a small ε₂.", "From 5.12 eV to 5.76 eV, ε₁ is negative for one polarisation and positive for another, and that is the widest of several such stretches. But to count as hyperbolic it has to be larger in size than ε₂ in both, and no such range is 0.05 eV wide. Within that stretch it comes nearest at 5.48 eV, where ε is 0.73 + 5.3i across c and −1.2 + 6.5i along c.", "The remaining notes are on the crystal's structure and ground state.", "The magnetic order is undecided, since no order with opposed spins was tried. DFT often gives a metal weak moments that the real one lacks, so this one's may not be real."]}, "run_times": {"this_property": ["r²SCAN single point with independent-particle optics (5 atoms, 784 k-points, 392-point k-mesh for the optics, 76 bands, k·p interpolation between the k-points, spin-polarised): 67 s on 4 vCPUs (AMD EPYC)."]}}